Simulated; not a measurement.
{"formula": "FeNpTiO6", "space_group": "P4_2nm", "property": "magnetic ground state among collinear orders", "method": {"name": "r²SCAN+U (U = 2.5 eV on Fe and 1.4 eV on Ti)", "program": "dft", "known_error": "On oxides and halides with a U in our tests, it told rightly whether a magnet has a net moment or is an antiferromagnet in 158 of 184, missed measured ordered moments by 0.3 μB on average, and gave an order to 10 of 11 that really have none."}, "notes": ["The moments are spins alone, and a site's is that within a sphere whose radius is about 0.4 of its atom's shortest bond.", "A label such as O3 counts that element's sites, in the structure's order.", "The values with spin–orbit coupling rest on a further run, with no atom moved and the spins started along c. All the others leave it out. A small change in an actinide's spin doesn't show that the coupling matters little.", "A partly filled 5f shell has several states in r²SCAN, and a calculation can end in one that is up to 0.1 eV per atom above the lowest, with another gap and another ranking of the magnetic orders.", "The moments on neptunium are the spins alone, without the orbital moment, which opposes the spin and is usually as large or larger. The real moments on neptunium, and their order, may be quite different, or they may vanish.", "r²SCAN puts the filled 5f levels of neptunium too high and the empty ones too low, so the real gap may be much wider than r²SCAN's, as it was by 1.5 to 2 eV in our tests of three dioxides."], "caution": "Some of these results are doubtful; see the notes after them.", "values": {"magnetic_order": "antiferromagnetic", "kind_of_order_is_decided_in_this_method": true, "net_moment_μB_per_formula_unit": 0.0, "site_moments_μB": {"Fe": [3.53, -3.53], "Np": [1.17, -1.17], "Ti": [0.04, -0.04], "O3": [0.08, -0.08]}, "with_spin_orbit": {"sizes_of_spin_moments_μB": {"Fe": 3.53, "Np": 1.07}}, "without_it_on_the_same_k_points": {"sizes_of_spin_moments_μB": {"Fe": 3.53, "Np": 1.17}}, "list_of_orders": [{"order": "the ground state's order (spins opposed in all of the Fe–Np pairs at 3.08 Å, none at 3.74 Å and none of the Fe–Fe pairs at 4.76 Å)", "energy_meV_per_magnetic_atom": -15.7}, {"order": "spins opposed in all of the Fe–Np pairs at 3.08 Å, half at 3.74 Å and all of the Fe–Fe pairs at 4.76 Å", "energy_meV_per_magnetic_atom": -15.4}, {"order": "spins opposed in all of the Fe–Np pairs at 3.08 Å, half at 3.74 Å and half of the Fe–Fe pairs at 4.76 Å", "energy_meV_per_magnetic_atom": -13.8}, {"order": "Fe opposed to Np (spins opposed in all of the Fe–Np pairs at 3.08 Å, all at 3.74 Å and none of the Fe–Fe pairs at 4.76 Å)", "energy_meV_per_magnetic_atom": -7.8}, {"order": "parallel spins", "energy_meV_per_magnetic_atom": 0}]}, "structure": {"cell": {"a": 4.749, "c": 9.439}, "sites": [["Fe", "2a", 0, 0, 0], ["Np", "2a", 0, 0, 0.3257], ["Ti", "2a", 0, 0, 0.6603], ["O", "4c", 0.1899, 0.1899, 0.5041], ["O", "4c", 0.1954, 0.1954, 0.8209], ["O", "4c", 0.209, 0.209, 0.164]], "relaxed_in": "r²SCAN+U (U = 2.5 eV on Fe and 1.4 eV on Ti)", "starting_structure": "a calculated one from the Alexandria database"}, "ground_state": {"method": "r²SCAN+U", "program": "dft", "energy_above_hull_meV_per_atom": 75}, "notes_on_the_results": {"notes": ["By their coarse meshes of k-points, the list's energies can be several meV off.", "Spins are opposed in all of the Fe–Np pairs at 3.07 Å and in none at 3.74 Å. The spins form (001) layers 1.6 to 3.1 Å apart, two up and two down.", "This is the lowest state found from 15 collinear starts. The list's distances and energies, per Fe or Np atom, are from rougher runs with fewer k-points, on the structure relaxed from parallel spins. With the two compared states relaxed and with the full k-points, this state lies 17.9 meV per Fe or Np atom below parallel spins. The list leaves out further states, from −11.9 up.", "The electrons with a U may settle in several states, and this is the lowest that a search found in this cell."]}}